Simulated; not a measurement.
{"formula": "Zr5Fe4Pd", "space_group": "P4/mmm", "property": "Bader charges", "method": {"name": "r²SCAN, with Bader's analysis of the density", "program": "our DFT code", "known_error": "In our tests on over 100 crystals, our DFT code's and VASP's mean charges of an element differed by 0.01 e in the median, and by about 0.3 e at most, in perchlorates, where our DFT code's match a calculation with all the electrons."}, "notes": ["Sites are numbered by element in the order of the structure's list, and are given only where an element's atoms differ by 0.05 e or more.", "A Bader charge is not an oxidation state: in a salt it's usually smaller, and in an alloy it also counts how the atoms share the space.", "Our own script averages the atoms' charges, and gives any maximum of the density on a bond between two like atoms of a non-metal or metalloid to those atoms.", "Electrons between the atoms, as in an electride, count as an atom's unless the density has a maximum there.", "The remaining notes are on the crystal's structure and ground state.", "r²SCAN puts the magnetic metals Cr, Fe and Co too low in energy beside many of their compounds, so one that has been made can seem unstable, most of all where that element is among its competing phases.", "r²SCAN can give a metal moments that are too large, or that the real one lacks, and can choose the wrong order."], "caution": "The crystal's structure or ground state is in some doubt; see the notes after the results.", "values": {"mean_charges_e": {"Zr": 1.27, "Fe": -1.23, "Pd": -1.41}, "charges_of_unlike_sites_e": {"Zr1": 1.21, "Zr2": 1.22, "Zr3": 1.34}, "mean_basin_volumes_Å3": {"Zr": 14.8, "Fe": 18.6, "Pd": 22.2}}, "structure": {"cell": {"a": 3.23, "c": 16.358}, "sites": [["Zr", "1a", 0, 0, 0], ["Zr", "2g", 0, 0, 0.1971], ["Zr", "2g", 0, 0, 0.3906], ["Fe", "2h", 0.5, 0.5, 0.0983], ["Fe", "2h", 0.5, 0.5, 0.2986], ["Pd", "1d", 0.5, 0.5, 0.5]], "relaxed_in": "r²SCAN", "starting_structure": "a calculated one from the Alexandria database"}, "ground_state": {"method": "r²SCAN", "program": "our DFT code", "energy_above_hull_meV_per_atom": 103, "magnetic_order": "antiferromagnetic", "kind_of_order_is_decided_in_this_method": false}, "notes_on_the_results": {"notes": ["The remaining notes are on the crystal's structure and ground state.", "The magnetic order is undecided, since the lowest states are too close to rank with confidence."]}, "run_times": {"this_property": ["Our DFT code, r²SCAN single point with Bader charges (20 atoms, 256 k-points, spin-polarised): 66 s on 16 vCPUs (AMD EPYC)."]}}